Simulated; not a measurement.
{"formula": "Mg3Sn2O7", "space_group": "Cmc2_1", "property": "relaxed structure and formation energy", "method": {"name": "r²SCAN", "program": "dft", "known_error": "On oxides and halides in our tests, it missed measured formation enthalpies by 0.07 eV per atom and volumes by 1% on average. Its competing phases and elements may have used one too. Put on one zero, their energies agreed within 0.13 meV per atom in nine of ten, but about one magnetic run in fifty ended in another state."}, "notes": ["A learned potential took the relaxation's first steps, and DFT finished it. No distortion of lower symmetry was looked for, except any that an order of spins or orbitals brings, so the crystal may be unstable against one.", "The values with spin–orbit coupling rest on a further run, with no atom moved. All the others leave it out.", "The hull is built from a list of measured and predicted phases of these elements, in the same method. Most of those were relaxed by a learned potential and then loosely by DFT, which in a few left the potential's cell as it was.", "A label such as Mg1 counts that element's sites, in the structure's order.", "The formation energy is relative to hcp Mg, grey Sn and O₂ molecules.", "The relaxed crystal is itself among the listed phases, one from the Materials Project.", "The gap in r²SCAN is typically 20 to 30% too narrow, by our tests."], "structure": {"cell": {"a": 18.393, "b": 5.312, "c": 5.421}, "sites": [["Mg", "4a", 0, 0.2394, 0], ["Mg", "8b", 0.2002, 0.2651, 0.0958], ["Sn", "8b", 0.1054, 0.2523, 0.5374], ["O", "4a", 0, 0.1225, 0.625], ["O", "8b", 0.077, 0.411, 0.2026], ["O", "8b", 0.1371, 0.0691, 0.8491], ["O", "8b", 0.2075, 0.3806, 0.4626]], "relaxed_in": "r²SCAN", "before_relaxation": {"source": "a calculated one from the Alexandria database", "space_group": "Cmc2_1", "cell": {"a": 18.634, "b": 5.395, "c": 5.478}, "sites": [["Mg", "4a", 0, 0.2371, 0], ["Mg", "8b", 0.2004, 0.2677, 0.0921], ["Sn", "8b", 0.1055, 0.2523, 0.5357], ["O", "4a", 0, 0.1226, 0.6264], ["O", "8b", 0.0771, 0.4094, 0.1989], ["O", "8b", 0.1375, 0.07, 0.8482], ["O", "8b", 0.2077, 0.3795, 0.4591]]}}, "values": {"formation_energy_eV_per_atom": -2.36, "energy_above_hull_meV_per_atom": 70, "cohesive_energy_eV_per_atom": 4.99, "band_gap_eV": 3.28, "gap_is_direct": false, "least_direct_gap_eV": 3.39, "density_g_per_cm3": 5.3, "volume_Å3_per_atom": 11.03, "magnetic_order": "none", "formation_energy_with_spin_orbit_eV_per_atom": -2.356, "band_gap_with_spin_orbit_eV": 3.28, "least_direct_gap_with_spin_orbit_eV": 3.39, "dimensions_of_bonding": 3, "is_polar": true, "nearest_neighbours_Å": {"Mg–O": 2.0, "Sn–O": 2.04}, "neighbours": {"Mg1": "8 O (4 at 2.01 to 2.13 and 4 at 2.80 to 2.84 Å)", "Mg2": "6 O (4 at 2.00 to 2.09 and 2 at 2.46 to 2.53 Å) [MgO₆ octahedron, uneven bonds, angles 71 to 114°]", "Sn": "6 O (2 at 2.04, 3 at 2.07 and 1 at 2.11 Å) [SnO₆ octahedron, angles 85 to 97°]", "O1": "2 Mg at 2.04 and 2.13 Å and 2 Sn at 2.11 Å", "O2": "3 Mg (1 at 2.01, 1 at 2.46 and 1 at 2.84 Å) and 2 Sn at 2.07 Å", "O3": "2 Sn at 2.04 and 2.07 Å and 3 Mg (1 at 2.05, 1 at 2.53 and 1 at 2.80 Å)", "O4": "3 Mg (1 at 2.00, 1 at 2.02 and 1 at 2.09 Å) and 1 Sn at 2.04 Å"}, "shortest_distances_of_other_pairs_Å": {"Mg–Sn": 2.96, "Mg–Mg": 3.23, "Sn–Sn": 3.78}, "lowest_mixture_of_other_formulas": [{"formula": "Mg2SnO4", "space_group": "P4_122", "share_of_atoms": 0.875, "formation_energy_eV_per_atom": -2.511, "structure_is_from": "Alexandria"}, {"formula": "SnO2", "space_group": "P4_2/mnm", "share_of_atoms": 0.125, "formation_energy_eV_per_atom": -1.869, "structure_is_from": "the Materials Project"}], "energy_above_that_mixture_meV_per_atom": 70}, "notes_on_the_results": {"notes": ["Through its 8 O, Mg1 shares faces with 2 Sn, edges with 4 Mg and 4 Sn, and corners with 6 Mg and 2 Sn. Through its 6 O, Mg2 shares a face with 1 Sn, edges with 1 Mg and 2 Sn, and corners with 10 Mg (Mg–O–Mg 107 to 143°) and 2 Sn. Through its 6 O, Sn shares faces with 2 Mg, edges with 4 Mg, and corners with 3 Mg and 5 Sn (Sn–O–Sn 132 to 136°).", "Learned potentials relaxed some other structures of this formula and put them higher, and DFT didn't calculate them. The nearest is in space group Cmcm, and is estimated to lie about 65 meV per atom higher.", "No moments survive from a start with parallel spins.", "The band gap is indirect, from a point near k = (0.98, 0, 0.2) to Γ. The least direct gap lies at Γ. Here k is in the reciprocal axes of the conventional cell."]}, "run_times": {"relaxation_and_ground_state": ["The learned potential PET-MAD, first guess at the structure, which DFT may not use (24 atoms): 13 s on 4 vCPUs (Intel Xeon).", "r²SCAN single point, 2 runs (24 atoms): 10 s (24 k-points) and 26 s (36 k-points, spin-polarised) on 4 vCPUs (AMD EPYC).", "r²SCAN single point (24 atoms, 189 k-points): 13 s on 16 vCPUs (AMD EPYC).", "r²SCAN relaxation (24 atoms, 36 k-points, 6 steps): 10 s on 16 vCPUs (AMD EPYC).", "r²SCAN single point with band energies (24 atoms, 36 k-points, bands at 73 k-points): 14 s on 16 vCPUs (AMD EPYC).", "r²SCAN single point with band energies, 2 runs (24 atoms, 36 k-points): 17 s (bands at 11 k-points) and 18 s (bands at 15 k-points) on 4 vCPUs (AMD EPYC).", "r²SCAN+SOC single point with band energies (24 atoms, 24 k-points, bands at 13 k-points): 17 s on 16 vCPUs (AMD EPYC).", "Together these used 20 vCPU-minutes."]}}